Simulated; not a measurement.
{"formula": "BiCu5S4", "space_group": "Pmmn", "property": "band gap", "method": {"name": "HSE06, without phonons or spin–orbit coupling, but for the values that name the coupling", "program": "dft", "known_error": "In our tests on 80 compounds of Cu or Ag, HSE06 missed the measured gap by 0.35 eV on average, and was usually too narrow."}, "notes": ["HSE06's band edges were sought on its k-mesh, at points where the ground state's bands lie at or near their edges, and where its own levels pointed to a narrower gap. So a place that symmetry doesn't fix is usually taken from those bands, and is only rough.", "The change that spin–orbit coupling makes to the gap is from HSE06 made self-consistent with it.", "Coordinates of k are in the reciprocal axes of the conventional cell."], "caution": "Some of these results are doubtful; see the notes after them.", "structure": {"origin_choice": 2, "cell": {"a": 7.63, "b": 9.546, "c": 5.088}, "sites": [["Bi", "2a", 0.25, 0.25, 0.1654], ["Cu", "2b", 0.25, 0.75, 0.7302], ["Cu", "8g", 0.0275, 0.0737, 0.7956], ["S", "4e", 0.25, 0.5482, 0.9893], ["S", "4f", 0.5028, 0.25, 0.5201]], "relaxed_in": "r²SCAN", "starting_structure": "a calculated one from the Alexandria database"}, "values": {"band_gap_eV": 0.55, "gap_type": "indirect", "valence_top_at": "near k = (0, 0, 0.17)", "conduction_bottom_at": "near k = (0.21, 0, 0)", "least_direct_gap_eV": 0.72, "least_direct_gap_at": "near k = (0.16, 0.01, 0)", "band_gap_with_spin_orbit_eV": 0.44, "least_direct_gap_with_spin_orbit_eV": 0.63}, "ground_state": {"method": "r²SCAN", "program": "dft", "energy_above_hull_meV_per_atom": 98, "band_gap_eV": 0.06, "band_gap_with_spin_orbit_eV": 0.0, "magnetic_order": "none"}, "notes_on_the_results": {"notes": ["At their nearest, the two edges' k-points lie 0.27 Å⁻¹ apart.", "In so narrow a gap the coupling may have inverted the bands, which this calculation doesn't check.", "The remaining notes are on the crystal's structure and ground state.", "Spin–orbit coupling takes the ground state's density of states at the Fermi level from 0.00 to 0.04 per eV per atom."]}, "run_times": {"this_property": ["HSE06 single point with band energies, 10 runs (20 atoms): from 37 s (18 k-points, bands at 11 k-points) to 2.5 min (45 k-points, bands at 18 k-points) on 16 vCPUs, summing to 14 min.", "HSE06 single point, 3 runs (20 atoms): from 24 s (18 k-points) to 67 s (45 k-points) on 16 vCPUs, summing to 2.1 min.", "HSE06+SOC single point with band energies, 3 runs (20 atoms, 45 k-points): from 18 min (bands at 3 k-points) to 59 min (bands at 18 k-points) on 8 vCPUs (Intel Xeon), summing to 1.8 h.", "Together these used 19 vCPU-hours."]}}